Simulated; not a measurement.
{"formula": "Hf3PdAu2Al3", "space_group": "P-62m", "property": "electric field gradients and quadrupole couplings", "method": {"name": "r²SCAN", "program": "our DFT code", "known_error": "These runs use's own PAW data, which differ from the ground state's."}, "notes": ["The gradients are for atoms at rest. Vzz is the tensor's principal value of largest size. A coupling is the size of eQVzz/h, for the isotope's tabulated quadrupole moment Q (Stone, IAEA, INDC(NDS)-0833, 2021).", "Spin–orbit coupling is left out, which can move the gradients at and beside Hf and Au. In our tests it moved some heavy elements' by next to nothing, and Bi's in Bi₂Se₃ by over half."], "caution": "Some of these results are doubtful; see the notes after them.", "values": {"sites": {"Hf": {"Vzz_1e21_V_per_m2": -16.5, "asymmetry": 0.85, "isotope": "177Hf", "quadrupole_coupling_size_MHz": 1346, "highest_NQR_line_MHz": 266}, "Pd": {"Vzz_1e21_V_per_m2": -4.08, "asymmetry": 0.0, "isotope": "105Pd", "quadrupole_coupling_size_MHz": 65.0, "highest_NQR_line_MHz": 19.5}, "Au": {"Vzz_1e21_V_per_m2": -18.9, "asymmetry": 0.0, "Vzz_axis": "along c", "isotope": "197Au", "quadrupole_coupling_size_MHz": 251, "highest_NQR_line_MHz": 125}, "Al": {"Vzz_1e21_V_per_m2": 0.66, "asymmetry": 0.38, "isotope": "27Al", "quadrupole_coupling_size_MHz": 2.35, "highest_NQR_line_MHz": 0.687}}}, "structure": {"cell": {"a": 6.716, "c": 4.107}, "sites": [["Hf", "3f", 0.4178, 0, 0], ["Pd", "1a", 0, 0, 0], ["Au", "2d", "1/3", "2/3", 0.5], ["Al", "3g", 0.7575, 0, 0.5]], "relaxed_in": "r²SCAN", "starting_structure": "a calculated one from the Open Quantum Materials Database"}, "ground_state": {"method": "r²SCAN", "program": "our DFT code", "energy_above_hull_meV_per_atom": 0, "magnetic_order": "none"}, "notes_on_the_results": {"notes": ["By Löwdin's projections in our DFT code, Au's d orbitals hold 9.42 electrons, and dxy + dx²−y² − (dxz + dyz)/2 − dz² is +0.02, with z along the axis of Vzz. These counts move charge from anions to cations, so they compare only between sites with like neighbours, and to about 0.03 electron. A positive imbalance makes Vzz more positive, but uneven p orbitals, which aren't counted, often outweigh it.", "The gradient at Pd is what is left of large parts that cancel. In our repeats of gradients over 0.3 × 10²¹ V/m² that passed our other checks, our DFT code's and VASP's sizes differed by over a quarter at 3 of 36 sites of Pd.", "The gradient at Au is less sure than the known error says. Those of linear gold(I) were 11 to 38% too small, and those of square-planar gold(III) up to 1.9 mm/s off, most of all where the measured one is near zero.", "At Hf, Pd and Al, a coarser mesh of k-points may change the gradient by up to a quarter, or by 0.04 × 10²¹ V/m² where it is small.", "Where the asymmetry is near 1, Vzz's sign and axis say little."]}, "run_times": {"this_property": ["Our DFT code, r²SCAN single point with electric field gradients (9 atoms, 2,880 k-points): 83 s on 4 vCPUs (Intel Xeon).", "Our DFT code, r²SCAN single point with electric field gradients on a coarser k-mesh as a check (9 atoms, 1,600 k-points): 2.4 min on 4 vCPUs (Intel Xeon).", "Our DFT code, r²SCAN single point (9 atoms, 768 k-points): 48 s on 4 vCPUs (AMD EPYC).", "Together these used 18 vCPU-minutes."]}}